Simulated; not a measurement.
{"formula": "C10H16N6O6", "space_group": "P2_1/c", "property": "refractive index and optical absorption", "method": {"name": "r²SCAN+rVV10 by independent particles, moved to HSE06's gap, without excitons, local fields, phonons or spin–orbit coupling", "program": "dft", "known_error": "In our tests on three crystals of molecules or rare-gas atoms the refractive index was 6 to 9% too high, partly because their relaxed cells are denser than the measured ones."}, "notes": ["Local fields, which are strong in a molecule or a molecular ion, would lower the index most along its bonds, and can halve the birefringence, though they hardly changed a carbonate's.", "The nitrate ion also absorbs light near 4.1 eV, by an excitation within the ion, which a band gap leaves out (in water at 303 nm: Holliman et al., 2017, Sci. Rep. 7, 11105).", "The onsets rest on HSE06's gap, which is too narrow in such crystals, and leave out excitons, which lower a real edge and so take back much of that error, or reverse it. In our two tests, that gap lay 0.3 and 0.4 eV above the measured edge of absorption.", "Coordinates of k are in the reciprocal axes of the conventional cell.", "The remaining notes are on the crystal's structure and ground state.", "In a crystal of molecules, the gap in r²SCAN+rVV10 was typically 35 to 45% narrower than by G₀W₀ in our tests."], "caution": "Some of these results are doubtful; see the notes after them.", "structure": {"cell": {"a": 7.36, "b": 10.013, "c": 9.85, "beta": 115.36}, "sites": [["C", "4e", 0.0334, 0.0778, 0.1872], ["C", "4e", 0.0798, 0.0462, 0.0546], ["C", "4e", 0.249, 0.215, 0.772], ["C", "4e", 0.3097, 0.1236, 0.4385], ["C", "4e", 0.4073, 0.1774, 0.9015], ["H", "4e", 0.0253, -0.0132, 0.2451], ["H", "4e", 0.0826, 0.1391, -0.0027], ["H", "4e", 0.1082, 0.6321, 0.3501], ["H", "4e", 0.1718, 0.1653, 0.6658], ["H", "4e", 0.2279, -0.0006, 0.096], ["H", "4e", 0.2956, 0.0314, 0.4904], ["H", "4e", 0.4965, 0.088, 0.9278], ["H", "4e", 0.4445, 0.7215, 0.8874], ["O", "4e", 0.1464, 0.648, 0.0178], ["O", "4e", 0.2488, 0.7283, 0.7179], ["O", "4e", 0.3894, 0.5791, 0.2252], ["N", "4e", 0.1907, 0.1607, 0.2981], ["N", "4e", 0.2616, 0.6653, 0.153], ["N", "4e", 0.4418, 0.2211, 0.5028]], "relaxed_in": "r²SCAN+rVV10", "starting_structure": "a measured one from the Crystallography Open Database"}, "values": {"refractive_index_at_long_wavelengths": 1.66, "electronic_permittivity": 2.75, "refractive_index_at_589_nm": 1.68, "refractive_index_at_589_nm_by_polarisation": {"at 20° from a": 1.53, "along b": 1.71, "at 45° from c": 1.79}, "birefringence_at_long_wavelengths": 0.242, "birefringence_at_589_nm": 0.258, "abbe_number": 43, "onset_of_direct_absorption_at_1_per_μm_eV": 5.41, "onset_above_band_gap_eV": 0.07, "onset_of_direct_absorption_at_10_per_μm_eV": 6.55, "direct_absorption_at_589_nm_per_μm": 0, "efficiency_of_an_ideal_solar_cell_0.5_μm_thick_by_direct_absorption_percent": 0.0}, "ground_state": {"method": "r²SCAN+rVV10", "program": "dft", "energy_above_hull_meV_per_atom": 380, "magnetic_order": "none"}, "notes_on_the_results": {"notes": ["Every transition is moved up by 1.33 eV, which makes the least direct gap 5.37 eV, as in HSE06. The band gap in HSE06 is 5.34 eV, and without phonons nothing is absorbed between the two.", "The transition across r²SCAN+rVV10's least direct gap, at a point near k = (0.28, 0, 0.19), is forbidden or nearly so: its Kane energy 2|p|²/m is under 0.01 eV. The first transition at that point whose mean Kane energy is 1 eV or more lies 1.34 eV higher.", "Some polarisation reaches 1 per μm at 5.38 eV, but from 5.49 to 5.76 eV none does, and only at 6.03 eV do they all. The first polarisation lies along b and the last nearly perpendicular to the bc plane, 90° apart. In between, the strongest absorption falls back to 0.22 per μm, at 5.70 eV.", "Up to 12 eV, the mean ε₂, smoothed by 0.1 eV, has peaks of 5.8 at 6.9 eV, 1.4 at 8.3 eV and 0.84 at 9.1 eV.", "A weaker band lies below the main absorption, and the onset at 1 per μm may be either's.", "The remaining notes are on the crystal's structure and ground state.", "Its volume ends 8% smaller than in the measured structure from which it began. The calculation leaves out thermal and zero-point expansion."]}, "run_times": {"this_property": ["HSE06 single point with band energies (76 atoms, 12 k-points, bands at 9 k-points): 40 s on 32 vCPUs (Intel Xeon).", "r²SCAN+rVV10 single point with independent-particle optics (76 atoms, 24 k-points, 291 bands, k·p interpolation between the k-points): 70 s on 16 vCPUs (Intel Xeon).", "r²SCAN+rVV10 single point with independent-particle optics (76 atoms, 24 k-points, 1 k-point for the optics, 110 empty bands): 47 s on 16 vCPUs (Intel Xeon).", "Together these used 53 vCPU-minutes."]}}